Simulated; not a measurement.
{"formula": "Sr3Ta2O8", "space_group": "C2/c", "property": "band gap", "method": {"name": "HSE06, without phonons or spin–orbit coupling, but for the values that name the coupling", "program": "dft"}, "notes": ["HSE06's band edges were sought on its k-mesh, at points where the ground state's bands lie at or near their edges, and where its own levels pointed to a narrower gap. So a place that symmetry doesn't fix is usually taken from those bands, and is only rough.", "The change that spin–orbit coupling makes to the gap is from HSE06 made self-consistent with it.", "Coordinates of k are in the reciprocal axes of the conventional cell."], "values": {"band_gap_eV": 5.62, "gap_type": "direct", "valence_top_at": "near k = (0, 0.42, 0)", "conduction_bottom_at": "near k = (0, 0.42, 0)", "least_direct_gap_eV": 5.62, "band_gap_with_spin_orbit_eV": 5.6, "least_direct_gap_with_spin_orbit_eV": 5.6}, "structure": {"cell": {"a": 9.884, "b": 9.082, "c": 9.61, "beta": 112.72}, "sites": [["Sr", "4e", 0, 0.2393, 0.25], ["Sr", "8f", 0.1845, 0.0534, 0.0027], ["Ta", "8f", 0.0668, 0.357, 0.6228], ["O", "8f", 0.0467, 0.4499, 0.4134], ["O", "8f", 0.0552, 0.1774, 0.5208], ["O", "8f", 0.1199, 0.2914, 0.8459], ["O", "8f", 0.2311, 0.0886, 0.297]], "relaxed_in": "r²SCAN", "starting_structure": "a calculated one from the Alexandria database"}, "ground_state": {"method": "r²SCAN", "program": "dft", "energy_above_hull_meV_per_atom": 68, "band_gap_eV": 4.46, "band_gap_with_spin_orbit_eV": 4.44, "magnetic_order": "none"}, "notes_on_the_results": {"notes": ["The valence bands are as high at Γ, to within 0.01 eV."], "on_the_method": {"known_error": "In our tests on 35 oxides of early transition metals to which it gave over 4 eV, HSE06's gap was always wider than the measured one, mostly an edge of absorption, by 1.0 eV on average."}}, "run_times": {"this_property": ["HSE06 single point with band energies, 2 runs (26 atoms, bands at 1 k-point): 16 s (9 k-points) and 21 s (12 k-points) on 16 vCPUs (AMD EPYC).", "HSE06+SOC single point with band energies (26 atoms, 9 k-points, bands at 1 k-point): 56 s on 32 vCPUs (AMD EPYC).", "Together these used 40 vCPU-minutes."]}}